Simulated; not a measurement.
{"formula": "YAsS", "space_group": "P4/nmm", "property": "Bader charges", "method": {"name": "r²SCAN, with Bader's analysis of the density", "program": "our DFT code", "known_error": "In our tests on over 100 crystals, our DFT code's and VASP's mean charges of an element differed by 0.01 e in the median, and by about 0.3 e at most, in perchlorates, where our DFT code's match a calculation with all the electrons."}, "notes": ["A Bader charge is not an oxidation state: in a salt it's usually smaller, and in an alloy it also counts how the atoms share the space.", "Our own script averages the atoms' charges, and gives any maximum of the density on a bond between two like atoms of a non-metal or metalloid to those atoms.", "Electrons between the atoms, as in an electride, count as an atom's unless the density has a maximum there."], "caution": "The crystal's structure or ground state is in some doubt; see the notes after the results.", "structure": {"origin_choice": 2, "cell": {"a": 3.815, "c": 8.521}, "sites": [["Y", "2c", 0.25, 0.25, 0.2907], ["As", "2a", 0.75, 0.25, 0], ["S", "2c", 0.25, 0.25, 0.6259]], "relaxed_in": "r²SCAN", "starting_structure": "a calculated one from the Alexandria database"}, "values": {"mean_charges_e": {"Y": 1.94, "As": -0.57, "S": -1.37}, "mean_basin_volumes_Å3": {"Y": 14.2, "As": 22.6, "S": 25.2}}, "ground_state": {"method": "r²SCAN", "program": "our DFT code", "energy_above_hull_meV_per_atom": 18, "magnetic_order": "none"}, "notes_on_the_results": {"notes": ["The remaining notes are on the crystal's structure and ground state.", "The crystal lies 18 meV per atom above another structure of this formula, one built by analogy with a form of GdAsS, in space group Pnma."]}, "run_times": {"this_property": ["Our DFT code, r²SCAN single point with Bader charges (6 atoms, 648 k-points): 12 s on 4 vCPUs (Intel Xeon)."]}}